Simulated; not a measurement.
{"formula": "Ni3TeO6", "space_group": "R3", "property": "sound speeds, the Debye temperature, and rough estimates of the thermal conductivity", "method": {"name": "Christoffel's equation for sound, starting from the crystal as relaxed in optB88-vdW", "program": "VASP 6.6.1", "run_in": "optB88-vdW", "by_quantity": ["Debye temperature, longitudinal speed of sound, transverse speed of sound: optB88-vdW, from the elastic constants"], "in_general": "The elastic constants, from strained cells in the ground state's own method, give the speeds and the Debye temperature. Cahill's model gives the conductivity of a glass, and Slack's formula a rough one for the crystal, with no scattering calculated and the anharmonicity guessed from Poisson's ratio. In our test on 51 measured crystals, with r²SCAN's elastic constants, Slack's was typically off by a factor of 2.6, either way. The ground state's own program gives the stresses. Our own scripts fit the elastic constants to them, and apply the published formulas."}, "structure": {"cell": {"a": 5.136, "c": 13.87}, "sites": [["Ni", "3a", 0, 0, 0], ["Ni", "3a", 0, 0, 0.2027], ["Ni", "3a", 0, 0, 0.4956], ["Te", "3a", 0, 0, 0.6958], ["O", "9b", 0.0286, 0.6744, 0.7632], ["O", "9b", 0.0313, 0.3675, 0.2663]], "relaxed_in": "optB88-vdW", "starting_structure": "a measured one from the Crystallography Open Database"}, "values": {"longitudinal_sound_speed_of_a_polycrystal_in_km/s": 6.58, "shear_sound_speed_of_a_polycrystal_in_km/s": 3.41, "Debye_mean_of_the_sound_speeds_in_km/s": 3.82, "highest_sound_speed_in_any_direction_in_km/s": 6.75, "lowest_sound_speed_in_any_direction_in_km/s": 3.32, "acoustic_impedance_of_a_polycrystal_in_MRayl": 41.3, "Debye_temperature_from_the_elastic_constants_in_K": 518, "least_lattice_thermal_conductivity_at_300_K_by_Cahill's_model_in_W/(m_K)": 1.26, "lattice_thermal_conductivity_at_300_K_by_Slack's_formula_in_W/(m_K)": 7.7}, "notes_on_the_results": {"notes": ["Sound, from the elastic constants by VASP's optB88-vdW: in a polycrystal 6.58 km/s lengthwise and 3.41 in shear, from a bulk modulus of 174 GPa, a shear modulus of 73.2 GPa and a density of 6.28 g/cm³. Its acoustic impedance is 41.3 MRayl.", "The three waves' speeds in km/s are 6.74, 3.49 and 3.40 along a; 6.20, 3.44 and 3.44 along c. Over all directions they range from 3.32 to 6.75.", "Debye temperature: 518 K, from a mean speed of 3.82 km/s, which is over the single crystal's directions and weights the slowest waves most.", "Cahill's model gives 1.26 W/(m K) at 300 K for the conductivity that its lattice would have as a glass, which is roughly the least that it could have.", "Slack's formula gives 7.7 W/(m K) at 300 K, for 10 atoms in the primitive cell and a Grüneisen parameter of 1.87, which is only guessed from Poisson's ratio, 0.32. No scattering of phonons was calculated."]}, "run_times": {"this_calculation": ["The learned potential PET-OMat, finite-difference Hessian to precondition DFT's relaxation, 5 runs (10 atoms): 9 to 11 s each on 4 vCPUs (AMD EPYC), summing to 51 s.", "VASP, optB88-vdW relaxation in a fixed cell for the elastic constants, 5 runs (10 atoms, 11×11×11 k-mesh, spin-polarised): from 11 min (2 steps) to 3.3 h (4 steps) on 16 vCPUs, summing to 9.1 h.", "Together these used 145 vCPU-hours."]}}